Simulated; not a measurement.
{"formula": "Sr2MnF6", "space_group": "P4_2/mnm", "property": "electric field gradients and quadrupole couplings", "method": {"name": "r²SCAN+U (U = 1.7 eV on Mn)", "program": "dft", "known_error": "In our tests on 74 crystals, none a known magnet or with a U, 83 quadrupole couplings lay typically 10% from the measured ones, but small ones can be far off, and in four salts with nearly degenerate d orbitals Fe's Mössbauer splittings were mostly 1.6 to 3 times too large."}, "notes": ["The gradients are for atoms at rest. Vzz is the tensor's principal value of largest size. A coupling is the size of eQVzz/h, for the isotope's tabulated quadrupole moment Q (Stone, IAEA, INDC(NDS)-0833, 2021). A site's number counts its element's sites in the structure's order.", "The gradients are those of the magnetic state, whose order, uneven filling of the orbitals or slight distortion can give a site a gradient or an asymmetry that the structure's symmetry forbids. Where it makes a site's atoms differ, the largest is given. An NQR line leaves out the hyperfine field of that order, which would split it.", "The remaining notes are on the crystal's structure and ground state.", "In our tests on five chlorides and bromides, the gap in r²SCAN with a U was up to 1.5 eV too narrow. We have tested no fluoride, whose gap may be several eV too narrow.", "r²SCAN+U can choose the wrong magnetic order, or give one to a crystal that really has none."], "caution": "The crystal's structure or ground state is in some doubt; see the notes after the results.", "values": {"sites": {"Sr": {"Vzz_1e21_V_per_m2": 5.94, "asymmetry": 0.24, "isotope": "87Sr", "quadrupole_coupling_size_MHz": 43.8, "highest_NQR_line_MHz": 7.27}, "Mn": {"Vzz_1e21_V_per_m2": 2.55, "asymmetry": 0.34, "Vzz_axis": "at right angles to c", "isotope": "55Mn", "quadrupole_coupling_size_MHz": 20.3, "highest_NQR_line_MHz": 5.96}, "F1": {"Vzz_1e21_V_per_m2": 4.0, "asymmetry": 0.49}, "F2": {"Vzz_1e21_V_per_m2": 3.33, "asymmetry": 0.18}}}, "structure": {"cell": {"a": 5.299, "c": 10.972}, "sites": [["Sr", "4e", 0, 0, 0.3345], ["Mn", "2a", 0, 0, 0], ["F", "4f", 0.2849, 0.2849, 0], ["F", "8j", 0.318, 0.318, 0.3485]], "relaxed_in": "r²SCAN+U (U = 1.7 eV on Mn)", "starting_structure": "a calculated one from the Alexandria database"}, "ground_state": {"method": "r²SCAN+U", "program": "dft", "energy_above_hull_meV_per_atom": 104, "magnetic_order": "ferromagnetic", "kind_of_order_is_decided_in_this_method": false}, "notes_on_the_results": {"notes": ["By Löwdin's projections, Mn's d orbitals hold 5.18 electrons, and dxy + dx²−y² − (dxz + dyz)/2 − dz² is +0.01, with z along the axis of Vzz. These counts move charge from anions to cations, so they compare only between sites with like neighbours, and to about 0.03 electron. A positive imbalance makes Vzz more positive, but uneven p orbitals, which aren't counted, often outweigh it.", "The remaining notes are on the crystal's structure and ground state.", "The magnetic order is undecided, since the lowest states are too close to rank with confidence.", "The gap depends on the order: in r²SCAN+U and on the same k-points, another state, with opposed spins and no net moment, has a gap that is 0.18 eV wider."]}, "run_times": {"this_property": ["r²SCAN+U single point with electric field gradients (18 atoms, 128 k-points, spin-polarised): 57 s on 4 vCPUs (AMD EPYC).", "r²SCAN+U single point (18 atoms, 128 k-points, spin-polarised): 59 s on 4 vCPUs (AMD EPYC).", "Together these used 7.7 vCPU-minutes."]}}